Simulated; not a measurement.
{"formula": "BaCuScSeS2", "space_group": "Cmcm", "property": "elastic stiffness", "method": {"name": "r²SCAN, from the stresses under strains of about 1% with the atoms relaxed, at 0 K", "program": "dft", "known_error": "In our tests of r²SCAN on semiconductors and insulators without moments, the bulk modulus was typically 6% from the measured one (167 crystals), and the shear modulus 4%, mostly too high (57)."}, "notes": ["The constants are the independent ones, in Voigt's notation, with x along a and y in the plane of a and b.", "The first three moduli are a polycrystal's, as Hill's means of Reuss's and Voigt's bounds, and they give the sound speeds and the Debye temperature. The hydrostatic bulk modulus is a single crystal's, in the limit of zero pressure. The minimum conductivity is Cahill's estimate of what vibrations alone would carry in the same solid fully disordered, at high temperature, and isn't the crystal's.", "An elastically stable crystal can still have unstable vibrations.", "The remaining notes are on the crystal's structure and ground state.", "r²SCAN puts Cu's and Ag's filled d levels too high, so such a compound's gap is typically 0.6 to 1.1 eV too narrow, and can close."], "caution": "Some of these results are doubtful; see the notes after them.", "values": {"bulk_modulus_GPa": 57.5, "shear_modulus_GPa": 19.2, "young_modulus_GPa": 51.7, "poisson_ratio": 0.35, "elastically_stable": true, "elastic_constants_GPa": {"C11": 129, "C12": 41.2, "C13": 22.9, "C22": 92.3, "C23": 26.9, "C33": 118, "C44": 1.2, "C55": 34.8, "C66": 46.9}, "density_g_per_cm3": 4.76, "hydrostatic_bulk_modulus_GPa": 57.1, "bulk_modulus_bounds_GPa": [57.1, 57.9], "shear_modulus_bounds_GPa": [5.2, 33.1], "universal_anisotropy_index": 27, "bulk_over_shear_modulus": 3.0, "young_moduli_along_x_y_z_GPa": [109, 75.7, 109], "linear_compressibilities_along_x_y_z_per_TPa": [4.43, 7.11, 5.99], "longitudinal_sound_speed_km_per_s": 4.18, "transverse_sound_speed_km_per_s": 2.01, "mean_sound_speed_km_per_s": 2.26, "debye_temperature_K": 238, "minimum_lattice_thermal_conductivity_W_per_m_K": 0.57}, "structure": {"cell": {"a": 3.945, "b": 13.688, "c": 10.054}, "sites": [["Ba", "4c", 0, 0.2446, 0.25], ["Cu", "4c", 0, 0.5342, 0.25], ["Sc", "4a", 0, 0, 0], ["Se", "4c", 0, 0.9292, 0.25], ["S", "8f", 0, 0.3768, 0.5571]], "relaxed_in": "r²SCAN", "starting_structure": "a calculated one from the Open Quantum Materials Database"}, "ground_state": {"method": "r²SCAN", "program": "dft", "energy_above_hull_meV_per_atom": 27, "magnetic_order": "none"}, "notes_on_the_results": {"notes": ["The crystal is so anisotropic that its polycrystal's shear modulus, and what follows from that, is only a rough guide. The stiffness against the strain ε₄ is so near zero that a small error could make the crystal unstable.", "With so soft a strain, the shear modulus, and all that follows from that, is rough."]}, "run_times": {"this_property": ["r²SCAN relaxation in a fixed cell for the elastic constants, 7 runs (12 atoms, 180 k-points): from 15 s (3 steps) to 48 s (5 steps) on 16 vCPUs (AMD EPYC), summing to 3.2 min.", "r²SCAN single point for the elastic constants (12 atoms, 180 k-points): 20 s on 4 vCPUs (AMD EPYC).", "Together these used 52 vCPU-minutes."]}}